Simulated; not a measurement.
{"formula": "Sc8Ge3PTe4", "space_group": "R-3m", "property": "electric field gradients and quadrupole couplings", "method": {"name": "r²SCAN", "program": "dft", "known_error": "In our tests on 74 crystals, 83 quadrupole couplings of various elements lay typically 10% from the measured ones, and within 25% four times in five, though small ones can be far off."}, "notes": ["The gradients are for atoms at rest. Vzz is the tensor's principal value of largest size. A coupling is the size of eQVzz/h, for the isotope's tabulated quadrupole moment Q (Stone, IAEA, INDC(NDS)-0833, 2021). A site's number counts its element's sites in the structure's order.", "Spin–orbit coupling is left out, which can move the gradients at and beside Te. In our tests it moved some heavy elements' by next to nothing, and Bi's in Bi₂Se₃ by over half."], "caution": "Some of these results are doubtful; see the notes after them.", "structure": {"cell": {"a": 7.983, "c": 20.007}, "sites": [["Sc", "6c", 0, 0, 0.2394], ["Sc", "18h", 0.166, 0.834, 0.5713], ["Ge", "9d", 0.5, 0, 0.5], ["P", "3b", 0, 0, 0.5], ["Te", "3a", 0, 0, 0], ["Te", "9e", 0.5, 0, 0]], "relaxed_in": "r²SCAN", "starting_structure": "a calculated one from the Alexandria database"}, "values": {"sites": {"Sc1": {"Vzz_1e21_V_per_m2": 0.15, "asymmetry": 0.0, "Vzz_axis": "along c", "isotope": "45Sc", "quadrupole_coupling_size_MHz": 0.809, "highest_NQR_line_MHz": 0.173}, "Sc2": {"Vzz_1e21_V_per_m2": 0.83, "asymmetry": 0.41, "Vzz_axis": "along its bonds to P and Te", "isotope": "45Sc", "quadrupole_coupling_size_MHz": 4.42, "highest_NQR_line_MHz": 0.931}, "Ge": {"Vzz_1e21_V_per_m2": 0.6, "asymmetry": 0.32, "isotope": "73Ge", "quadrupole_coupling_size_MHz": 2.84, "highest_NQR_line_MHz": 0.47}, "P": {"Vzz_1e21_V_per_m2": 0.1, "asymmetry": 0.0}, "Te1": {"Vzz_1e21_V_per_m2": 2.75, "asymmetry": 0.0}, "Te2": {"Vzz_1e21_V_per_m2": 3.56, "asymmetry": 0.16}}}, "ground_state": {"method": "r²SCAN", "program": "dft", "energy_above_hull_meV_per_atom": 19, "magnetic_order": "none"}, "notes_on_the_results": {"notes": ["At Ge, P, Te1 and Te2, a coarser mesh of k-points may change the gradient by up to a quarter, or by 0.04 × 10²¹ V/m² where it is small."]}, "run_times": {"this_property": ["r²SCAN single point with electric field gradients, 2 runs (16 atoms): 13 s (320 k-points) and 17 s (8×8×8 k-mesh) on 16 vCPUs (AMD EPYC)."]}}